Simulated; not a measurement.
{"reaction": "GaCl2(NHMe) → GaHCl2 + HN=CH2", "what": "β-Hydride elimination from NHMe in dichloro(methylamido)gallium, in the gas", "ligands": {"NHMe": "methylamido"}, "about": "Each species is calculated as one uncharged molecule in vacuum, in its lowest form found, whatever its form in a real solid, liquid or vapour. Molecules are chosen to fill series, and some have never been made.", "series": ["β-Hydride elimination from NHMe in MCl2(NHMe), in the gas", "β-Hydride elimination from X in GaCl2X, in the gas", "β-Hydride elimination from NHMe in Ga(NHMe)Z2, in the gas"], "method": {"program": "The DFT code, in Gaussian basis sets, with all electrons and scalar relativity (X2C).", "structures": "Shapes, conformers and spins were searched with the learned potential OrbMol-v2. The lowest few of each spin were then relaxed in PBE0-D3(BJ), which also gave the harmonic vibrations. That used x2c-TZVPPall on C and H, and the energies' basis on other atoms.", "energies": "Single points on those structures, each with a search for lower electronic states, in x2c-TZVPPall (quadruple zeta from K on) with added diffuse functions, and with no counterpoise correction. Open shells are unrestricted, and so is a singlet where that lowers it. Each species has the spin that is lowest in ωB97M-V, which is the main method. ωB97M(2) is a double hybrid.", "CCSD(T)": "On restricted Hartree–Fock orbitals, in x2c-TZVPPall, plus MP2's change on going to x2c-QZVPPall with added diffuse functions. Hf to Hg instead have cc-pwCVTZ-PP and cc-pwCVQZ-PP, with core potentials. The valence is correlated, with any shells just under it, and the rest is frozen. It isn't extrapolated to a complete basis.", "thermal_terms": "An ideal gas at 1 bar, of rigid rotors with PBE0-D3(BJ)'s unscaled harmonic vibrations. The entropy of modes under about 100 cm⁻¹ is damped by Grimme's formula. Only one conformer counts, so entropies and free energies of floppy molecules are rough. All the methods share these terms, and the spin–orbit shift.", "charges_and_bond_orders": "Intrinsic charges and spin populations come from the DFT code's own form of intrinsic atomic orbitals, and bond orders are Wiberg–Mayer indices in similar orbitals.", "spin_orbit_coupling": "Only degenerate radicals' first-order lowering is counted, from their PBE0 orbitals, or for a free atom from the DFT code's built-in PBE atom."}, "check_against_measurements": "This kind of step is unchecked, as the check had no such case. On 16 measured enthalpies of reductive elimination (of H2, CH4, SiH4 or a halogen, mostly from groups 13 and 14), ωB97M-V is off by a mean of 11 kJ/mol (3.7%), and passes the marks that were set beforehand.", "check_of_the_search": "Of 139 random reactions that were searched again, with 2.5 times the effort and other random starts, 0 of 263 species and 2 of 32 saddles came out over 4 kJ/mol lower. The largest fall in a barrier was 41 kJ/mol (13%). The reaction enthalpies moved by a mean of 0.1 kJ/mol (0.04%). That leaves out 1 whose repeat hadn't ended.", "products_less_reactants": {"enthalpy_at_298_K_kJ_per_mol": {"ωB97M-V": 139.9, "PBE0-D3(BJ)": 153.2, "r²SCAN-D4": 147.8, "ωB97M(2)": 145.1, "CCSD(T)": 142.6}, "agreement": "The 5 values agree on its sign. They span 13 kJ/mol, or 9% of ωB97M-V's.", "its_parts_kJ_per_mol": {"ωB97M-V electronic energy": 158.0, "spin–orbit shift": 0.0, "PBE0-D3(BJ) zero-point energy": -19.5, "heating to 298 K": 1.4}, "PBE0-D3(BJ)_entropy_at_298_K_J_per_mol_K": 153, "ωB97M-V_Gibbs_energy_at_1_bar_kJ_per_mol": {"298 K": 94, "500 K": 62, "700 K": 31}, "D3(BJ)_dispersion's_part_of_PBE0's_value_kJ_per_mol": 7.4}, "barrier": {"path": "One step, in the reactant's spin, in which a hydrogen moves from the ligand's β carbon to the centre, through a four-membered ring. No other mechanism was searched, and one may be faster.", "search": "It's the lowest found in 16 tries with the learned potential OrbMol-v2, refined in PBE0-D3(BJ). It was followed downhill to both sides in PBE0-D3(BJ) too.", "check_against_measurements": "This reaction counts as unchecked, as the check had too few cases like it. A check on 9 measured activation energies (of β-hydride elimination from alkyls of B, Al and Ga, and of the decay of SiH4, Si2H6 and GeH4) missed its marks, as only 5 gave a saddle in PBE0. With ωB97M-V added for such saddles, 9 of the same cases give one, and ωB97M-V is off by a mean of 10 kJ/mol (6.3%), and most on Si2H6, whose saddle lies under its products. Its changes between like molecules are 83% off, and too few are clear for a verdict.", "from_the_separate_reactants_to_the_saddle_without_tunnelling": {"enthalpy_at_298_K_kJ_per_mol": {"ωB97M-V": 184.0, "PBE0-D3(BJ)": 180.0, "r²SCAN-D4": 169.5, "ωB97M(2)": 186.8, "CCSD(T)": 184.8}, "agreement": "The 5 values agree on its sign. They span 17 kJ/mol, or 9% of ωB97M-V's.", "its_parts_kJ_per_mol": {"ωB97M-V electronic energy": 199.3, "spin–orbit shift": 0.0, "PBE0-D3(BJ) zero-point energy": -12.8, "heating to 298 K": -2.5}, "PBE0-D3(BJ)_entropy_at_298_K_J_per_mol_K": -14, "ωB97M-V_Gibbs_energy_at_1_bar_kJ_per_mol": {"298 K": 188, "500 K": 190, "700 K": 193}, "D3(BJ)_dispersion's_part_of_PBE0's_value_kJ_per_mol": -1.8}, "saddle_in_PBE0-D3(BJ)": {"imaginary_wavenumber_cm⁻¹": 676, "breaking": [{"bond": "C–H", "length_Å": 1.692, "order": 0.3}, {"bond": "Ga–N", "length_Å": 1.995, "order": 0.5}], "forming": [{"bond": "Ga–H", "length_Å": 1.686, "order": 0.49}], "moving_hydrogen's_intrinsic_charge_e": -0.13, "centre's_intrinsic_charge_e": 0.8, "atoms_Å": "Ga 0.000 0.000 0.000; Cl 0.300 1.755 1.169; Cl -1.017 -1.732 0.688; C 0.988 -0.193 -2.015; N 1.732 -0.375 -0.917; H 1.187 0.594 -2.742; H 0.449 -1.054 -2.401; H -0.503 0.453 -1.544; H 2.351 0.411 -0.751"}}, "rates": {"method": "Transition-state theory for this one path, with no tunnelling or recrossing. It's capped where the step or its reverse would outrun the collisions of hard spheres 5 Å across. It's the forward rate alone, in the high-pressure limit, so a small molecule at a reactor's pressure can be far slower, and a surface far faster. The rates aren't checked against measurements, and an error of 10 kJ/mol changes one 8-fold at 300 °C. The methods share their entropies, whose error can be tenfold too, and isn't in the spread.", "200 °C": {"log10_of_the_rate_per_s": {"ωB97M-V": -8.0, "PBE0-D3(BJ)": -7.5, "r²SCAN-D4": -6.4, "ωB97M(2)": -8.3, "CCSD(T)": -8.1}, "spread_across_methods_in_powers_of_ten": 1.9, "in_ωB97M-V": {"set_by": "the saddle", "ΔH_kJ_per_mol": 183, "log10_of_the_prefactor_of_exp(−ΔH/RT)_per_s": 12.2}}, "300 °C": {"log10_of_the_rate_per_s": {"ωB97M-V": -4.3, "PBE0-D3(BJ)": -4.0, "r²SCAN-D4": -3.0, "ωB97M(2)": -4.6, "CCSD(T)": -4.4}, "spread_across_methods_in_powers_of_ten": 1.6, "in_ωB97M-V": {"set_by": "the saddle", "ΔH_kJ_per_mol": 183, "log10_of_the_prefactor_of_exp(−ΔH/RT)_per_s": 12.3}}, "400 °C": {"log10_of_the_rate_per_s": {"ωB97M-V": -1.8, "PBE0-D3(BJ)": -1.5, "r²SCAN-D4": -0.6, "ωB97M(2)": -2.0, "CCSD(T)": -1.8}, "spread_across_methods_in_powers_of_ten": 1.3, "in_ωB97M-V": {"set_by": "the saddle", "ΔH_kJ_per_mol": 183, "log10_of_the_prefactor_of_exp(−ΔH/RT)_per_s": 12.4}}}, "species": [{"species": "GaCl2(NHMe)", "name": "dichloro(methylamido)gallium", "formula": "CH4Cl2GaN", "spin": "singlet", "starts_relaxed": {"by the learned potential": 24, "by DFT, until clearly higher": 1}, "in_PBE0-D3(BJ)": {"bonds_to_the_centre": [{"ligand": "Cl", "count": 2, "distances_Å": {"Ga–Cl": 2.116}, "bond_order": 0.97, "relaxed_force_constant_N_per_m": 256, "ligand's_intrinsic_charge_e": -0.31}, {"ligand": "NHMe", "count": 1, "distances_Å": {"Ga–N": 1.781}, "bond_order": 1.02, "relaxed_force_constant_N_per_m": 423, "ligand's_intrinsic_charge_e": -0.26}], "angles_degrees": {"Cl–Ga–Cl": [119], "Cl–Ga–N": [120, 121]}, "centre's_charge_e": {"intrinsic": 0.89, "Bader": 1.63}, "dipole_moment_D": 2.74, "highest_filled_level_eV": -7.39, "orbital_gap_eV": 6.17, "zero_point_energy_kJ_per_mol": 149.3, "entropy_at_298_K_J_per_mol_K": 374, "strongest_harmonic_infrared_bands_[cm⁻¹,km/mol]": [[429, 68], [451, 95], [675, 60], [1149, 101], [3022, 78]], "atoms_Å": "Ga 0.000 0.000 0.000; Cl 0.455 1.047 1.782; Cl -1.445 -1.548 0.053; C 0.600 -0.226 -2.816; N 0.814 0.404 -1.532; H 1.516 -0.681 -3.204; H -0.143 -1.019 -2.719; H 0.228 0.483 -3.561; H 1.490 1.149 -1.531"}}, {"species": "GaHCl2", "name": "dichlorohydridogallium", "formula": "HCl2Ga", "spin": "singlet", "starts_relaxed": {"by the learned potential": 16, "by DFT, until clearly higher": 3}, "in_PBE0-D3(BJ)": {"bonds_to_the_centre": [{"ligand": "H", "count": 1, "distances_Å": {"Ga–H": 1.528}, "bond_order": 0.89, "relaxed_force_constant_N_per_m": 253, "ligand's_intrinsic_charge_e": -0.14}, {"ligand": "Cl", "count": 2, "distances_Å": {"Ga–Cl": 2.119}, "bond_order": 1.0, "relaxed_force_constant_N_per_m": 253, "ligand's_intrinsic_charge_e": -0.31}], "angles_degrees": {"Cl–Ga–Cl": [115], "Cl–Ga–H": [122]}, "centre's_charge_e": {"intrinsic": 0.76, "Bader": 1.45}, "dipole_moment_D": 1.77, "highest_filled_level_eV": -9.17, "orbital_gap_eV": 7.42, "zero_point_energy_kJ_per_mol": 24.7, "entropy_at_298_K_J_per_mol_K": 300, "strongest_harmonic_infrared_bands_[cm⁻¹,km/mol]": [[135, 7], [412, 23], [440, 158], [607, 68], [2084, 72]], "atoms_Å": "Ga 0.000 0.000 0.000; H 0.403 -0.931 -1.143; Cl -0.056 2.107 -0.217; Cl -0.547 -0.722 1.916"}}, {"species": "HN=CH2", "name": "methanimine", "formula": "CH3N", "smiles": "C=N", "spin": "singlet"}], "run_times": ["search over shapes, conformers and spins, with the learned potential OrbMol-v2, 3 runs (4 to 9 atoms): 16 to 38 s each on 4 vCPUs (AMD EPYC).", "PBE0-D3(BJ) relaxations and vibrations, in the DFT code, 3 runs (4 to 9 atoms): 31 to 134 s each on 4 vCPUs (AMD EPYC).", "single points in four functionals, with PBE0's charges and bond orders, in the DFT code, 4 runs (4 to 9 atoms): 21 to 100 s each on 4 vCPUs (AMD EPYC).", "CCSD(T) in a triple-zeta basis, and MP2 in a quadruple-zeta one, in the DFT code, 2 runs (9 atoms): 27 to 47 s each on 16 vCPUs (AMD EPYC).", "CCSD(T) in a triple-zeta basis, and MP2 in a quadruple-zeta one, in the DFT code (4 atoms): 11 s on 8 vCPUs (AMD EPYC).", "CCSD(T) in a triple-zeta basis, and MP2 in a quadruple-zeta one, in the DFT code (5 atoms): 10 s on 4 vCPUs (AMD EPYC).", "search for the saddle point, with the learned potential OrbMol-v2 (9 atoms): 78 s on 4 vCPUs (AMD EPYC).", "PBE0-D3(BJ) saddle search and vibrations, in the DFT code (9 atoms): 367 s on 4 vCPUs (AMD EPYC)."]}